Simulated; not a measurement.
{"formula": "Ca2Sc2Bi2P", "space_group": "I4/mmm", "property": "orbital make-up of the electronic states", "method": {"name": "r²SCAN+rVV10, with Löwdin's projections of the states", "program": "our DFT code", "known_error": "In our tests on 61 crystals, our DFT code and VASP agreed within 0.05 eV on a centre and 1 point on a share nine times in ten, but another choice of orbitals often changes a share by 10 to 60% of itself, and typically moves a centre by 0.1 eV, or by 0.3 for an early metal's d and 0.7 for a metal's p."}, "notes": ["Our DFT code projects the states on free atoms' orbitals, made orthogonal by Löwdin's method, and our own script averages over energy, so counts and shares are approximate.", "A shell's centre is the mean energy of the middle 80% of its filled states, over all its element's atoms, and its marks are the means around their 10% and 90% points. Its count includes its share of the bonds, so a formally empty shell has one too.", "Energies are from the Fermi level, and states are counted down to −17 eV. A shell may have gaps between its marks, so its centre is a mean and needn't be a level. Weight in a distant band can pull a mark far out, and the centre too.", "Densities of states are of both spins, and are converged to about 5%, except beside narrow peaks and in dips. Those at the Fermi level are averaged over about 0.1 eV, so beside a steep edge they take in its tail.", "The rest of the states lies in shells that aren't named, such as most elements' outer s, or in no orbital, as between the atoms. Most metals' empty p shells aren't projected on, so their neighbours' counts and shares take in part of that weight.", "The empty d shell of Ca is projected on for the shares, and not for the counts.", "The d shells of Ca and Sc are wide enough to take in part of the neighbours' states, so their weight in the filled states and at the Fermi level can be too high.", "These states are calculated without spin–orbit coupling, which would split Bi 6p."], "structure": {"cell": {"a": 4.9, "c": 16.277}, "sites": [["Ca", "4e", 0, 0, 0.1712], ["Sc", "4c", 0, 0.5, 0], ["Bi", "4e", 0, 0, 0.3687], ["P", "2a", 0, 0, 0]], "relaxed_in": "r²SCAN+rVV10", "starting_structure": "a calculated one from the Alexandria database"}, "values": {"filled_shells": {"Sc 3d": {"electrons_per_atom": 1.9, "centre_eV": -2.81, "lower_mark_eV": null, "upper_mark_eV": -0.2}, "Bi 6s": {"electrons_per_atom": 1.8, "centre_eV": -11.35, "lower_mark_eV": -11.8, "upper_mark_eV": -10.7}, "Bi 6p": {"electrons_per_atom": 4.5, "centre_eV": -2.85, "lower_mark_eV": -4.4, "upper_mark_eV": -1.8}, "P 3p": {"electrons_per_atom": 4.3, "centre_eV": -3.99, "lower_mark_eV": -5.1, "upper_mark_eV": -2.3}}, "states_at_the_fermi_level_per_eV_per_atom": 0.6, "mean_states_per_eV_per_atom_in_ranges_from_the_fermi_level": {"−1.5 to 0 eV": 0.14, "−0.3 to 0 eV": 0.34, "0 to 0.3 eV": 0.97, "0 to 1.5 eV": 1.01}, "shares_at_the_fermi_level_percent": {"Sc 3d": 67, "Ca 3d": 18, "Bi 6p": 3, "P 3p": 2, "the rest": 10}, "states_at_the_fermi_level_per_eV_per_atom_of_its_element": {"Ca 3d": 0.37, "Sc 3d": 1.41, "Bi 6s": 0.01, "Bi 6p": 0.059, "P 3p": 0.077}}, "ground_state": {"method": "r²SCAN+rVV10", "program": "our DFT code", "energy_above_hull_meV_per_atom": 58, "magnetic_order": "none"}, "notes_on_the_results": {"notes": ["Part of Sc 3d lies far down, among the s bands, which pull its lower mark down to −7.4 eV, so that isn't given as a value.", "Within 1.5 eV of the Fermi level the density of states, per eV and atom and averaged over about 0.1 eV, is highest (1.25) at +0.65 eV. It stays above half of that from +0.03 to +1.08 eV. Within 1.5 eV of the Fermi level it is lowest (0.032) at −0.80 eV."]}, "run_times": {"this_property": ["Our DFT code, r²SCAN+rVV10 single point with density of states, 2 runs (7 atoms, 8×8×8 k-mesh, 14×14×14 k-mesh for the density of states): 19 to 21 s each on 16 vCPUs (AMD EPYC).", "Of these, the runs added for the analysis of the shells (methods run: r²SCAN+rVV10) used 5.1 vCPU-minutes.", "Of these, the runs added for the analysis of the Fermi level (methods run: r²SCAN+rVV10) used 5.6 vCPU-minutes.", "A calculation may also rest on runs that weren't added for it."]}}